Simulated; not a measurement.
{"formula": "Na2CuPt2O6", "space_group": "C2/m", "property": "orbital make-up of the electronic states", "method": {"name": "r²SCAN+U (U = 3 eV on Cu), with Löwdin's projections of the states", "program": "our DFT code", "known_error": "In our tests on eleven compounds of Cr to Ni, VASP's U, which acts on other orbitals than our DFT code's, gave the d states 1 to 9 points more of the valence edge, in one made the lowest empty state another band's, and moved the d states' centre up by up to 0.4 eV and the anion's p down by up to 0.6 in the five where those were compared, while another choice of orbitals often changes a share by 10 to 60% of itself."}, "notes": ["Our DFT code projects the states on free atoms' orbitals, made orthogonal by Löwdin's method, and our own script averages over energy, so counts and shares are approximate.", "A shell's centre is the mean energy of the middle 80% of its filled states, over all its element's atoms, and its marks are the means around their 10% and 90% points. Its count includes its share of the bonds, so a formally empty shell has one too.", "What a shell has below the lowest energy that is counted, as in the 2s bands of N, O and F, is left out, so its count can be short.", "Energies are from the valence-band top, and states are counted down to −12 eV. A shell may have gaps between its marks, so its centre is a mean and needn't be a level. Weight in a distant band can pull a mark far out, and the centre too.", "The U lowers the filled states of the shell that it acts on and raises the empty ones, so these figures depend on its size.", "The shares of the highest filled and the lowest empty state are means over any states that are degenerate with them. Those within 0.3 eV can differ, since a flatter band nearby can outweigh that state.", "The rest of the states lies in shells that aren't named, such as most elements' outer s, or in no orbital, as between the atoms. Most metals' empty p shells aren't projected on, so their neighbours' counts and shares take in part of that weight.", "These states are calculated without spin–orbit coupling, which would split Pt 5d.", "The remaining notes are on the crystal's structure and ground state.", "In our tests on ten oxides and oxychlorides of divalent Cu, the gap in r²SCAN with a U missed measured ones by 0.4 eV on average, and was from 1.0 too narrow to 0.4 too wide.", "r²SCAN+U can choose the wrong magnetic order, or give one to a crystal that really has none.", "Where Cu is beyond divalent, the gap and the moments can be false: r²SCAN with a U gave both to LaCuO₃, whose films are paramagnetic metals (Wang et al., arXiv:2504.07369, 2025)."], "caution": "The crystal's structure or ground state is in some doubt; see the notes after the results.", "structure": {"cell": {"a": 5.244, "b": 9.46, "c": 5.571, "beta": 107.42}, "sites": [["Na", "4g", 0, 0.1601, 0], ["Cu", "2c", 0, 0, 0.5], ["Pt", "4h", 0, 0.3348, 0.5], ["O", "4i", 0.2655, 0, 0.3161], ["O", "8j", 0.2318, 0.1791, 0.697]], "relaxed_in": "r²SCAN+U (U = 3 eV on Cu)", "starting_structure": "a calculated one from the Alexandria database"}, "values": {"filled_shells": {"Cu 3d": {"electrons_per_atom": 9.2, "centre_eV": -3.43, "lower_mark_eV": -5.7, "upper_mark_eV": -1.4}, "Pt 5d": {"electrons_per_atom": 7.7, "centre_eV": -3.52, "lower_mark_eV": -6.6, "upper_mark_eV": -0.4}, "O 2p": {"electrons_per_atom": 5.0, "centre_eV": -3.53, "lower_mark_eV": -6.4, "upper_mark_eV": -0.6}}, "shares_within_0.3_eV_of_the_valence_band_top_percent": {"O 2p": 56, "Pt 5d": 28, "Cu 3d": 13, "the rest": 3}, "shares_within_0.3_eV_of_the_conduction_band_bottom_percent": {"Cu 3d": 63, "O 2p": 27, "Pt 5d": 5, "the rest": 6}, "shares_of_the_highest_filled_state_percent": {"O 2p": 59, "Cu 3d": 23, "Pt 5d": 16, "the rest": 2}, "shares_of_the_lowest_empty_state_percent": {"Cu 3d": 56, "O 2p": 25, "Pt 5d": 10, "the rest": 9}}, "ground_state": {"method": "r²SCAN+U", "program": "our DFT code", "energy_above_hull_meV_per_atom": 0, "magnetic_order": "antiferromagnetic", "kind_of_order_is_decided_in_this_method": false}, "notes_on_the_results": {"notes": ["The remaining notes are on the crystal's structure and ground state.", "The magnetic order is undecided, since the lowest states are too close to rank with confidence.", "The gap depends on the order: in r²SCAN+U and on the same k-points, another state, with a net moment of 1.0 μB per formula unit, has a gap that is 0.18 eV narrower.", "The electrons with a U may settle in several states, and this is the lowest that a search found in this cell."]}, "run_times": {"this_property": ["Our DFT code, r²SCAN+U single point with density of states (22 atoms, 75 k-points, 847-point k-mesh for the density of states, spin-polarised): 3.0 min on 16 vCPUs (Intel Xeon)."]}}